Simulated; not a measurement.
{"material": "amorphous SiO₂/largely crystalline HfO₂ with an oxide layer of 75% Sn and 25% Tc", "family": "dipole layers between amorphous silica and largely crystalline hafnia", "design": {"dopant": "Tc", "codopant": "Sn", "share": 75}, "added_cations_1e14_per_cm2": {"Sn": 5.44, "Tc": 1.81}, "method": "Learned potentials made this structure. NEP89 quenched the two films, and PET-MAD relaxed them, and then, with every mass set to 25 u, melted the middle of the stack at 5000 K, held it at 3200 K for 4.5 ps, cooled it to 1400 K in 9 ps and then to 100 K, and relaxed it. r²SCAN at 500 eV (PAW, Γ point, dipole correction) then relaxed it for up to 12 steps, towards 0.12 eV/Å. Atoms tagged 0 stayed where the potentials put them, and those tagged 2 moved as one body. The undoped stacks' and crystalline oxides' values were calculated beforehand in the DFT code, with the same PAW files. A threshold shift is the vacuum step of a blank, which is the same stack with a layer of HfO₂, less this stack's. In trials with Tc alone, no chain of bonds joined the silica to the hafnia in 8 of 11 cells. The shift of such a cell is that of two separate faces with the oxide between them, and not of a bonded gate stack.", "check_against_measurements": "This method missed its check: for six elements, differences between mean shifts were 0.32 V off, where 0.25 was allowed and predicting no change gives 0.44. That supports a large change's direction, and not its size. The other quantities are unchecked. No measured shift was compared for Sn. No measured shift was compared for Tc.", "limits": "There is no silicon channel, gate metal or fixed charge, and the layer was put at the interface by hand. The potentials have no explicit long-range electrostatics. PET-MAD's energies favour large dipoles more than r²SCAN's do, so it probably exaggerates differences between layers. The slab's free faces can set its gap. The melt's height is fixed by an assumed volume for each oxide, which the added thickness mostly repeats.", "note": "This is one small glass. Its step scatters from glass to glass by 0.6 to 1.2 V, depending on the layer, so only the mean of many is a prediction. A state's shares are as the DFT code divides it among the atoms, and another division would give other shares.", "zero_of_the_shifts": "The blank only adds HfO₂ to HfO₂, which should shift nothing, yet its vacuum step lies 0.26 ± 0.05 V from that of the stack with no layer, for an unknown cause. So the zero of these shifts is unsure by about that much, and those from the blank were mostly more negative than the measured ones.", "threshold_shift_of_all_cells_V": {"mean": 0.016, "standard_error": 0.079, "cells": 110, "mean_from_the_stack_with_no_layer": 0.303}, "r2SCAN": {"vacuum_step_hafnia_less_silica_eV": -1.009, "slab_gap_eV": 1.559, "highest_filled_state_shares": {"Si": 0.0, "O": 0.96, "Hf": 0.04, "Tc": 0.0, "Sn": 0.0}, "lowest_empty_state_shares": {"Si": 0.0, "O": 0.49, "Hf": 0.01, "Tc": 0.48, "Sn": 0.02}, "threshold_shift_V": 0.388, "largest_force_left_eV_per_angstrom": 0.096, "dopants": {"Sn": {"effective_coordination_number": 4.88, "oxygen_bond_angstrom": 2.027, "share_of_its_oxygens_on_Si": 0.17, "share_of_its_oxygens_on_Hf": 0.52}, "Tc": {"effective_coordination_number": 4.18, "oxygen_bond_angstrom": 1.743, "share_of_its_oxygens_on_Si": 0.0, "share_of_its_oxygens_on_Hf": 0.33}}, "Si_O_Si_bridges": 46, "oxygens_on_one_Si": 4, "O_O_bonds": 0}, "structure_from_the_learned_potentials": {"cell_angstrom": [10.5, 10.5, 30.0], "elements": "Si O O Si Si O O O O Si O O O Si O Si O Si O O O O Si O Si Si Si Si O O Si O O O Si Si Si Si O O O O Si O O O Si O O O O O O O O Si O O O O O O O O O Si O Si O Si O Si O O O Hf O O Hf O Hf Hf Hf O O Hf Hf O Hf O O O Hf O Hf O O O O O Hf Hf O O Hf O Hf O O O O O O Hf Hf O O Hf O O O O O Hf O Hf O O O Hf O Hf O O O Hf Hf O O Hf O O O O O O O O Tc O Sn O O Sn O O O Sn O Sn O O O O O O Tc O O Sn Sn", "tags": "011110101110101011011100011100110011010010000101001111111101111000100001212211212121211222211211112122212211112111122122121122222212211212112121111111111111111111111111111", "positions_angstrom": [[6.169, 8.598, 8.416], [0.555, 0.272, 11.36], [9.724, 3.208, 9.539], [9.745, 10.104, 10.749], [7.715, 6.138, 11.598], [3.147, 6.063, 6.657], [4.235, 7.78, 12.504], [7.966, 6.501, 5.914], [5.437, 8.214, 9.888], [8.016, 8.561, 12.896], [8.202, 6.923, 12.946], [3.481, 0.656, 8.077], [6.407, 5.43, 14.591], [1.668, 5.991, 7.348], [6.509, 8.778, 12.315], [1.436, 3.488, 6.048], [2.942, 1.179, 11.748], [1.654, 0.56, 12.499], [7.749, 8.847, 8.608], [8.689, 9.058, 17.071], [5.005, 1.247, 10.096], [1.29, 7.663, 11.3], [9.06, 3.06, 6.394], [9.16, 4.525, 7.038], [2.323, 1.757, 8.265], [9.773, 4.117, 10.86], [3.349, 4.542, 12.191], [1.57, 6.316, 10.412], [2.502, 4.258, 5.035], [5.231, 5.897, 5.257], [8.873, 7.918, 9.253], [8.308, 4.684, 11.303], [0.892, 1.212, 8.786], [1.892, 6.64, 8.827], [5.522, 7.784, 11.482], [0.7, 3.209, 13.375], [6.396, 6.218, 6.401], [1.271, 8.148, 12.862], [6.425, 4.864, 7.338], [9.197, 1.808, 7.427], [8.102, 9.045, 14.482], [5.918, 7.503, 7.257], [6.14, 3.351, 6.761], [2.119, 2.193, 6.712], [5.834, 2.175, 7.831], [2.887, 2.697, 9.482], [3.899, 4.96, 5.685], [6.102, 6.244, 11.502], [10.445, 3.09, 5.454], [4.702, 3.563, 6.012], [2.06, 6.983, 13.653], [2.077, 3.89, 12.908], [0.266, 5.366, 10.568], [10.239, 3.177, 12.072], [2.867, 5.547, 11.005], [3.789, 2.112, 10.74], [4.305, 3.401, 11.563], [9.008, 0.73, 9.852], [7.493, 2.953, 5.879], [4.109, 5.342, 13.366], [8.248, 7.171, 10.498], [10.072, 8.884, 9.712], [5.674, 9.881, 17.621], [9.209, 6.753, 8.245], [0.376, 6.528, 6.427], [5.028, 0.92, 8.496], [8.832, 9.58, 11.95], [9.854, 1.72, 8.91], [5.696, 10.062, 7.996], [9.309, 6.097, 6.797], [1.32, 4.409, 7.408], [3.671, 6.849, 13.738], [7.437, 10.084, 23.147], [0.311, 6.017, 19.23], [2.183, 2.349, 24.913], [5.687, 3.72, 23.437], [4.072, 8.758, 19.587], [6.276, 7.758, 16.166], [3.939, 6.304, 24.54], [2.152, 6.162, 20.99], [2.187, 3.719, 23.44], [5.731, 9.921, 19.725], [9.186, 8.971, 23.44], [5.731, 3.485, 21.245], [5.689, 5.159, 24.964], [7.461, 2.084, 20.833], [0.335, 7.391, 20.822], [7.435, 7.559, 22.956], [0.439, 6.306, 24.54], [0.434, 7.558, 22.956], [9.186, 7.6, 24.913], [5.667, 6.165, 21.072], [2.258, 9.761, 19.476], [5.688, 10.409, 24.963], [2.187, 4.791, 19.512], [10.34, 8.215, 13.601], [2.237, 3.433, 21.278], [7.495, 5.907, 19.355], [2.184, 7.599, 24.915], [0.498, 3.506, 19.423], [2.186, 8.97, 23.441], [7.438, 6.305, 24.539], [3.931, 7.558, 22.957], [5.665, 0.956, 21.043], [0.437, 1.056, 24.538], [0.437, 10.083, 23.15], [0.618, 2.01, 20.736], [2.113, 8.656, 21.239], [4.063, 0.679, 18.894], [7.438, 8.772, 19.42], [0.433, 2.307, 22.954], [9.149, 3.995, 17.439], [2.394, 8.79, 17.639], [9.219, 4.762, 19.636], [7.5, 7.315, 20.887], [9.187, 10.409, 24.963], [3.93, 2.307, 22.954], [5.657, 4.83, 19.555], [0.438, 4.835, 23.15], [2.187, 10.408, 24.964], [1.266, 0.923, 18.849], [5.684, 2.35, 24.909], [0.285, 8.935, 19.362], [3.929, 7.259, 20.877], [2.19, 5.157, 24.965], [3.937, 1.056, 24.538], [9.184, 2.35, 24.909], [3.937, 4.834, 23.15], [5.684, 7.6, 24.912], [9.187, 3.721, 23.438], [7.352, 3.375, 19.243], [7.438, 1.057, 24.536], [3.936, 10.083, 23.15], [9.328, 0.92, 20.646], [2.074, 5.235, 17.343], [5.686, 8.971, 23.439], [3.945, 2.14, 20.81], [7.432, 2.31, 22.953], [8.496, 6.201, 16.108], [7.934, 2.265, 17.535], [9.188, 5.159, 24.963], [9.157, 8.648, 21.327], [7.438, 4.836, 23.148], [9.21, 6.132, 21.182], [2.012, 9.589, 13.079], [0.55, 10.086, 15.715], [3.885, 7.12, 15.34], [5.354, 2.276, 17.071], [6.789, 6.092, 16.074], [1.2, 2.891, 16.511], [0.787, 1.081, 16.92], [6.088, 5.056, 17.303], [7.306, 0.856, 19.052], [2.446, 7.111, 16.727], [9.481, 1.09, 17.857], [3.962, 6.022, 19.176], [2.346, 0.858, 20.988], [9.059, 9.971, 19.177], [7.544, 1.163, 15.979], [0.278, 4.635, 16.385], [2.903, 0.953, 16.46], [5.778, 8.67, 21.371], [3.932, 3.514, 19.337], [1.077, 1.617, 13.614], [10.452, 4.105, 14.492], [9.104, 3.425, 21.25], [4.526, 0.799, 16.979], [0.496, 6.837, 16.12], [5.141, 0.07, 15.46], [7.028, 9.74, 16.072], [9.931, 8.49, 15.546]]}, "structure_after_r2SCAN": {"cell_angstrom": [10.5, 10.5, 30.0], "elements": "Si O O Si Si O O O O Si O O O Si O Si O Si O O O O Si O Si Si Si Si O O Si O O O Si Si Si Si O O O O Si O O O Si O O O O O O O O Si O O O O O O O O O Si O Si O Si O Si O O O Hf O O Hf O Hf Hf Hf O O Hf Hf O Hf O O O Hf O Hf O O O O O Hf Hf O O Hf O Hf O O O O O O Hf Hf O O Hf O O O O O Hf O Hf O O O Hf O Hf O O O Hf Hf O O Hf O O O O O O O O Tc O Sn O O Sn O O O Sn O Sn O O O O O O Tc O O Sn Sn", "tags": "011110101110101011011100011100110011010010000101001111111101111000100001212211212121211222211211112122212211112111122122121122222212211212112121111111111111111111111111111", "positions_angstrom": [[6.169, 8.598, 8.416], [0.779, 0.248, 11.256], [9.775, 3.209, 9.533], [9.936, 10.09, 10.705], [7.906, 6.134, 11.586], [3.147, 6.063, 6.657], [4.506, 7.804, 12.532], [7.966, 6.501, 5.914], [5.512, 8.228, 9.906], [8.286, 8.51, 12.88], [8.392, 6.866, 12.96], [3.481, 0.656, 8.077], [6.796, 5.101, 14.557], [1.668, 5.991, 7.348], [6.793, 8.778, 12.269], [1.436, 3.488, 6.048], [3.123, 1.186, 11.768], [1.828, 0.516, 12.445], [7.749, 8.847, 8.608], [9.201, 8.798, 17.042], [5.079, 1.212, 10.083], [1.454, 7.635, 11.278], [9.06, 3.06, 6.394], [9.16, 4.525, 7.038], [2.323, 1.757, 8.265], [9.913, 4.081, 10.872], [3.551, 4.534, 12.116], [1.697, 6.282, 10.406], [2.502, 4.258, 5.035], [5.231, 5.897, 5.257], [8.931, 7.96, 9.22], [8.464, 4.67, 11.311], [0.892, 1.212, 8.786], [1.892, 6.64, 8.827], [5.746, 7.81, 11.476], [0.931, 3.151, 13.329], [6.396, 6.218, 6.401], [1.544, 8.08, 12.835], [6.425, 4.864, 7.338], [9.197, 1.808, 7.427], [8.489, 8.965, 14.446], [5.918, 7.503, 7.257], [6.14, 3.351, 6.761], [2.119, 2.193, 6.712], [5.834, 2.175, 7.831], [2.924, 2.676, 9.488], [3.899, 4.96, 5.685], [6.302, 6.265, 11.457], [10.445, 3.09, 5.454], [4.702, 3.563, 6.012], [2.38, 6.962, 13.641], [2.301, 3.83, 12.828], [0.423, 5.312, 10.6], [10.411, 3.143, 12.071], [3.034, 5.558, 10.963], [3.893, 2.114, 10.713], [4.493, 3.411, 11.447], [9.086, 0.725, 9.914], [7.493, 2.953, 5.879], [4.37, 5.298, 13.272], [8.47, 7.212, 10.54], [10.168, 8.921, 9.589], [6.207, 9.607, 17.599], [9.209, 6.753, 8.245], [0.376, 6.528, 6.427], [5.028, 0.92, 8.496], [9.166, 9.505, 11.975], [9.854, 1.72, 8.91], [5.696, 10.062, 7.996], [9.309, 6.097, 6.797], [1.32, 4.409, 7.408], [3.982, 6.799, 13.708], [8.073, 9.735, 23.101], [0.924, 5.734, 19.181], [2.819, 2.0, 24.867], [6.323, 3.371, 23.392], [4.669, 8.489, 19.567], [6.752, 7.508, 16.034], [4.575, 5.955, 24.494], [2.767, 5.841, 20.951], [2.823, 3.37, 23.394], [6.351, 9.606, 19.703], [9.822, 8.621, 23.394], [6.354, 3.159, 21.202], [6.326, 4.81, 24.918], [8.073, 1.775, 20.802], [0.96, 7.08, 20.779], [8.071, 7.209, 22.91], [1.075, 5.956, 24.494], [1.07, 7.208, 22.91], [9.823, 7.251, 24.867], [6.277, 5.841, 21.027], [2.857, 9.484, 19.454], [6.324, 10.06, 24.917], [2.811, 4.496, 19.47], [10.63, 8.025, 13.598], [2.86, 3.12, 21.223], [8.115, 5.598, 19.327], [2.82, 7.25, 24.869], [1.121, 3.214, 19.366], [2.822, 8.62, 23.396], [8.074, 5.956, 24.493], [4.568, 7.208, 22.911], [6.285, 0.631, 21.017], [1.073, 0.707, 24.492], [1.073, 9.734, 23.104], [1.238, 1.721, 20.689], [2.725, 8.333, 21.192], [4.68, 0.436, 18.882], [8.053, 8.468, 19.386], [1.069, 1.958, 22.908], [9.713, 3.759, 17.447], [3.03, 8.613, 17.585], [9.839, 4.461, 19.612], [8.114, 6.991, 20.844], [9.823, 10.059, 24.918], [4.566, 1.958, 22.908], [6.271, 4.526, 19.516], [1.074, 4.485, 23.104], [2.824, 10.059, 24.918], [1.906, 0.676, 18.803], [6.32, 2.001, 24.863], [0.907, 8.651, 19.308], [4.542, 6.953, 20.829], [2.826, 4.808, 24.919], [4.573, 0.707, 24.492], [9.82, 2.001, 24.863], [4.573, 4.484, 23.104], [6.32, 7.251, 24.866], [9.823, 3.372, 23.392], [7.956, 3.075, 19.222], [8.074, 0.708, 24.49], [4.572, 9.734, 23.104], [9.961, 0.615, 20.612], [2.623, 4.997, 17.264], [6.322, 8.622, 23.393], [4.567, 1.837, 20.781], [8.068, 1.96, 22.907], [8.957, 5.902, 16.009], [8.526, 1.99, 17.511], [9.824, 4.81, 24.918], [9.784, 8.338, 21.26], [8.074, 4.487, 23.102], [9.841, 5.82, 21.147], [2.206, 9.552, 13.014], [1.154, 9.812, 15.735], [4.287, 6.99, 15.293], [6.057, 2.027, 17.186], [7.256, 5.838, 15.982], [1.638, 2.657, 16.313], [1.362, 0.862, 16.891], [6.614, 4.866, 17.286], [7.928, 0.544, 19.035], [2.918, 6.912, 16.727], [10.075, 0.801, 17.841], [4.561, 5.734, 19.133], [2.967, 0.549, 20.96], [9.669, 9.674, 19.169], [8.132, 0.913, 15.962], [0.787, 4.436, 16.37], [3.503, 0.946, 16.511], [6.402, 8.33, 21.316], [4.548, 3.221, 19.306], [1.243, 1.55, 13.568], [10.782, 4.059, 14.493], [9.74, 3.097, 21.203], [5.099, 0.622, 17.014], [0.975, 6.66, 16.148], [5.687, -0.051, 15.484], [7.534, 9.52, 16.079], [10.419, 8.308, 15.531]]}, "run_times": ["melt and quench of 2 cells with the learned potential PET-MAD, 64 runs (171 atoms): 4,347 to 7,940 s each on 4 vCPUs (AMD EPYC).", "r²SCAN relaxation, 126 runs (171 atoms): 133 to 1,594 s each on 16 vCPUs (AMD EPYC, Intel Xeon).", "HSE06 single point, 4 runs (171 atoms): 742 to 1,314 s each on 16 vCPUs (AMD EPYC)."]}